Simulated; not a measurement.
{"formula": "ZrTaAlC", "space_group": "P-6m2", "property": "relaxed structure and formation energy", "method": {"name": "r²SCAN", "program": "dft", "known_error": "On alloys and other crystals with few anions or none in our tests, it missed measured formation enthalpies by 0.05 eV per atom and volumes by 1.5% on average. Its competing phases and elements may have used any of our builds. Put on one zero, their energies agreed within 0.13 meV per atom in nine of ten, but about one magnetic run in fifty ended in another state."}, "notes": ["A learned potential took the relaxation's first steps, and DFT finished it. No distortion of lower symmetry was looked for, except any that an order of spins or orbitals brings, so the crystal may be unstable against one.", "The values with spin–orbit coupling rest on a further run, with no atom moved. All the others leave it out.", "The hull is built from a list of measured and predicted phases of these elements, in the same method. Most of those were relaxed by a learned potential and then loosely by DFT, which in a few left the potential's cell as it was.", "In our tests the cohesive energies of 22 transition metals missed by 0.4 eV per atom on average, and a compound carries its elements' errors in proportion.", "The states at the Fermi level are averaged over about 0.1 eV.", "A label such as Al1 counts that element's sites, in the structure's order.", "The formation energy is relative to ω-Zr (lower in r²SCAN than its usual form), bcc Ta, fcc Al and graphite.", "Our list of phases has no other structure of this formula, so none was compared."], "structure": {"cell": {"a": 3.181, "c": 14.255}, "sites": [["Zr", "2g", 0, 0, 0.3323], ["Ta", "2h", "1/3", "2/3", 0.1538], ["Al", "1a", 0, 0, 0], ["Al", "1d", "1/3", "2/3", 0.5], ["C", "2i", "2/3", "1/3", 0.2376]], "relaxed_in": "r²SCAN", "before_relaxation": {"source": "a calculated one from the Open Quantum Materials Database", "space_group": "P-6m2", "cell": {"a": 3.195, "c": 14.284}, "sites": [["Zr", "2g", 0, 0, 0.3327], ["Ta", "2h", "1/3", "2/3", 0.1541], ["Al", "1a", 0, 0, 0], ["Al", "1d", "1/3", "2/3", 0.5], ["C", "2i", "2/3", "1/3", 0.2378]]}}, "values": {"formation_energy_eV_per_atom": -0.67, "energy_above_hull_meV_per_atom": 71, "cohesive_energy_eV_per_atom": 6.88, "band_gap_eV": 0.0, "states_at_fermi_level_per_eV_per_atom": 0.4, "unenhanced_sommerfeld_coefficient_mJ_per_K2_per_mol_of_atoms": 0.94, "density_g_per_cm3": 8.27, "volume_Å3_per_atom": 15.62, "magnetic_order": "none", "formation_energy_with_spin_orbit_eV_per_atom": -0.671, "band_gap_with_spin_orbit_eV": 0.0, "states_at_fermi_level_with_spin_orbit_per_eV_per_atom": 0.4, "dimensions_of_bonding": 3, "is_polar": false, "nearest_neighbours_Å": {"Ta–C": 2.19, "Zr–C": 2.28, "Ta–Al": 2.86, "Zr–Al": 3.01}, "neighbours": {"Zr": "3 C at 2.28 Å, 3 Al at 3.01 Å, 3 Ta at 3.14 Å and 6 Zr at 3.18 Å", "Ta": "3 C at 2.19 Å, 3 Al at 2.86 Å, 3 Zr at 3.14 Å and 6 Ta at 3.18 Å", "Al1": "6 Ta at 2.86 Å and 6 Al at 3.18 Å [anticuboctahedron]", "Al2": "6 Zr at 3.01 Å and 6 Al at 3.18 Å [anticuboctahedron]", "C": "3 Ta at 2.19 Å and 3 Zr at 2.28 Å [CTa₃Zr₃ octahedron]"}, "lowest_mixture_of_other_formulas": [{"formula": "ZrAl2", "space_group": "P6_3/mmc", "share_of_atoms": 0.375, "formation_energy_eV_per_atom": -0.607, "structure_is_from": "the Materials Project"}, {"formula": "Ta2C", "space_group": "P-3m1", "share_of_atoms": 0.352, "formation_energy_eV_per_atom": -0.698, "structure_is_from": "the Materials Project"}, {"formula": "Zr5TaC6", "space_group": "C2/m", "share_of_atoms": 0.188, "formation_energy_eV_per_atom": -0.979, "structure_is_from": "Alexandria"}, {"formula": "Zr6C5", "space_group": "C2/m", "share_of_atoms": 0.086, "formation_energy_eV_per_atom": -0.975, "structure_is_from": "Alexandria"}], "energy_above_that_mixture_meV_per_atom": 71}, "notes_on_the_results": {"notes": ["Through its 3 C, Zr shares edges with 3 Ta, and corners with 6 Zr (Zr–C–Zr 89°) and 3 Ta. Through its 3 C, Ta shares edges with 3 Zr, and corners with 3 Zr and 6 Ta (Ta–C–Ta 93°). That count leaves out Al.", "No lower state came from starting with parallel or opposed spins."]}, "run_times": {"relaxation_and_ground_state": ["The learned potential PET-MAD, first guess at the structure, which DFT may not use (8 atoms): 12 s on 4 vCPUs (Intel Xeon).", "r²SCAN single point, 11 runs: from 5 s (8 atoms, 363 k-points, light settings) to 43 s (16 atoms, 242 k-points, spin-polarised, light settings) on 4 vCPUs, summing to 2.3 min.", "r²SCAN single point, 2 runs (16 atoms, spin-polarised, light settings): 18 s (216 k-points) and 25 s (288 k-points) on 16 vCPUs (Intel Xeon).", "r²SCAN relaxation (8 atoms, 432 k-points, 6 steps): 13 s on 4 vCPUs (AMD EPYC).", "r²SCAN relaxation (8 atoms, 1,024 k-points, 4 steps): 14 s on 16 vCPUs (Intel Xeon).", "r²SCAN single point with band energies (8 atoms, 432 k-points, bands at 164 k-points): 14 s on 4 vCPUs (AMD EPYC).", "r²SCAN single point with density of states (8 atoms, 162 k-points, 1,296-point k-mesh for the density of states): 21 s on 4 vCPUs (Intel Xeon).", "r²SCAN+SOC single point with density of states (8 atoms, 162 k-points, 1,296-point k-mesh for the density of states): 15 s on 16 vCPUs (Intel Xeon).", "Together these used 32 vCPU-minutes."]}}